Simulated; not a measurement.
{"formula": "TlPbI3", "space_group": "Cmcm", "property": "relaxed structure and ground state", "method": {"name": "optB88-vdW", "program": "VASP 6.6.1", "in_general": "The crystal is relaxed with density functional theory in VASP, a plane-wave PAW code, using optB88-vdW, a nonlocal van der Waals functional, with spin. DFT starts from a learned potential's guess (PET-MAD or PET-OMat) where that lies near the starting structure, and from the starting structure too where the guess goes far. A few collinear magnetic orders are tried wherever a moment survives, and the relaxation keeps the starting symmetry unless such an order lowers it. All this is at 0 K, for perfectly ordered crystals, without zero-point energy, spin–orbit coupling or a Hubbard U. VASP gives the energies, forces and stresses, and our own optimiser moves the atoms and the cell, with the stress corrected for the finite cutoff.", "caveats": ["Spin–orbit coupling, which is left out, may narrow this gap. In our tests on 186 insulators with lead, pooled over methods from PBE and r²SCAN to hybrids and G₀W₀, it took 0.3 eV off the gap in the median, and up to 1.4."]}, "values": {"volume_Å3_per_atom": 41.67, "density_g_per_cm3": 6.31, "formation_energy_eV_per_atom": -0.67, "band_gap_eV": 2.06, "least_direct_gap_eV": 2.06, "magnetic_order": "none"}, "structure": {"cell": {"a": 4.65, "b": 15.028, "c": 11.928}, "sites": [["Tl", "4c", 0, 0.2478, 0.25], ["Pb", "4a", 0, 0, 0], ["I", "4c", 0, 0.9201, 0.25], ["I", "8f", 0, 0.3553, 0.5574]], "relaxed_in": "optB88-vdW", "starting_structure": "a measured one from the Crystallography Open Database", "before_relaxation": {"space_group": "Cmcm", "cell": {"a": 4.625, "b": 14.885, "c": 11.857}, "sites": [["Tl", "4c", 0, 0.2489, 0.25], ["Pb", "4a", 0, 0, 0], ["I", "4c", 0, 0.9224, 0.25], ["I", "8f", 0, 0.3564, 0.5565]]}}, "measured": ["Measured at an unlisted temperature: a = 4.625 Å, b = 14.885 Å and c = 11.857 Å (Zeitschrift für Naturforschung B 32, 975, 1977; COD 7221381). The relaxed volume is 2.1% larger. In the measured cell, the relaxed fractional coordinates put every atom within 0.04 Å of its measured place."], "notes_on_the_results": {"notes": ["Relaxed TlPbI₃: space group Cmcm, 10 atoms in the primitive cell, 41.67 Å³ per atom, 6.31 g/cm³", "Neighbours: Tl has 8 I (2 at 3.48, 4 at 3.62 and 2 at 4.01 Å). Pb has 6 I (2 at 3.21 and 4 at 3.26 Å) [PbI₆ octahedron, angles 87 to 93°]. I1 has 2 Pb at 3.21 Å and 2 Tl at 3.48 Å. I2 has 2 Pb at 3.26 Å (91° apart) and 3 Tl (2 at 3.62 and 1 at 4.01 Å).", "Formation energy: −0.670 eV per atom, from hcp Tl (space group P6_3/mmc), fcc Pb (space group Fm-3m) and solid I₂ (space group Cmce).", "Magnetism: no moments survive from a start with parallel spins.", "Band gap (optB88-vdW): 2.06 eV, direct, at the zone-boundary point k = (0, 1, 0). Spin–orbit coupling, which is left out, may narrow this gap. In our tests on 186 insulators with lead, pooled over methods from PBE and r²SCAN to hybrids and G₀W₀, it took 0.3 eV off the gap in the median, and up to 1.4. Here k is in the reciprocal axes of the conventional cell."]}, "run_times": {"this_calculation": ["VASP, optB88-vdW single point (10 atoms, 12 k-points, spin-polarised, light settings): 1.9 min on 16 vCPUs (AMD EPYC).", "The learned potential PET-OMat, finite-difference Hessian to precondition DFT's relaxation, 2 runs (10 atoms): 7 to 8 s each on 4 vCPUs (Intel Xeon).", "VASP, optB88-vdW relaxation, 2 runs (10 atoms): 2.8 min (12 k-points, 5 steps) and 4.8 min (81 k-points, 3 steps) on 16 vCPUs (Intel Xeon).", "VASP, optB88-vdW single point with band energies (10 atoms, 24 k-points, bands at 55 k-points): 2.4 min on 16 vCPUs (Intel Xeon).", "Together these used 3.2 vCPU-hours."]}}